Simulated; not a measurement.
{"formula": "MgMnCl6", "space_group": "C2", "property": "effective masses", "method": {"name": "r²SCAN+U+rVV10 without spin–orbit coupling or phonons, as the bare bands' conductivity masses, averaged over each edge's carriers at 300 K", "program": "The DFT code and BoltzTraP2 26.3.1", "known_error": "We have no test on magnets, whose masses depend strongly on the functional and the U."}, "notes": ["The layers lie in the ab plane.", "A carrier's mass is the harmonic mean over directions.", "The distance to the next band is the least at one k-point, among the states within 0.1 eV of the edge.", "A density-of-states mass is that of one band with both spins which would hold as many carriers.", "The moments are held in their order, which a real crystal may have lost at 300 K. Another order, even of nearly the same energy, can halve or double a heavy mass.", "These masses can depend strongly on the U, and with the same U two codes differed by a quarter in one of our tests. Real carriers in such a crystal may hop as small polarons, which are left out.", "Coordinates of k are in the reciprocal axes of the conventional cell.", "The remaining notes are on the crystal's structure and ground state.", "In our tests on five chlorides and bromides, the gap in r²SCAN with a U was up to 1.5 eV too narrow.", "r²SCAN+U+rVV10 can choose the wrong magnetic order, or give one to a crystal that really has none."], "caution": "Some of these results are doubtful; see the notes after them.", "values": {"electron_mass_mₑ": 2.6, "electron_masses_by_direction_mₑ": {"at 9° from [101]": 1.3, "along b": 3.6, "at 9° from [10−1]": 10}, "electron_mass_within_layers_mₑ": 3.9, "electron_density_of_states_mass_mₑ": 2.1, "effective_density_of_conduction_states_at_300_K_per_cm3": 7.4e+19, "conduction_bottom_at": "zone-boundary point k = (0, 1, 0.5)", "distance_to_the_next_conduction_band_of_its_spin_eV": 0.15, "distance_to_the_conduction_bottom_of_the_other_spin_eV": 1.79, "hole_mass_mₑ": 2.7, "hole_masses_by_direction_mₑ": {"at 5° from [101]": 1.3, "along b": 4.1, "at 5° from [10−1]": 8.4}, "hole_mass_within_layers_mₑ": 3.8, "hole_density_of_states_mass_mₑ": 2.4, "effective_density_of_valence_states_at_300_K_per_cm3": 9.2e+19, "valence_top_at": "zone-boundary point k = (0, 1, 0)", "distance_to_the_next_valence_band_of_its_spin_eV": 0.06, "distance_to_the_valence_top_of_the_other_spin_eV": 0.05}, "structure": {"cell": {"a": 6.095, "b": 10.524, "c": 6.076, "beta": 109.06}, "sites": [["Mg", "2a", 0, 0, 0], ["Mn", "2a", 0, 0.3331, 0], ["Cl", "4c", 0.2207, 0.1777, 0.236], ["Cl", "4c", 0.2348, 0.4844, 0.234], ["Cl", "4c", 0.2319, 0.337, 0.7702]], "relaxed_in": "r²SCAN+U+rVV10 (U = 1.7 eV on Mn)", "starting_structure": "a guess, made by putting other elements into another crystal's structure, and relaxing or resizing it with learned potentials"}, "ground_state": {"method": "r²SCAN+U+rVV10", "program": "dft", "energy_above_hull_meV_per_atom": 13, "magnetic_order": "ferromagnetic"}, "notes_on_the_results": {"notes": ["The gap of these bands, 1.15 eV, is well under HSE06's, 2.05, but HSE06 can overstate the gaps of such compounds, so either may be the nearer."]}, "run_times": {"this_property": ["r²SCAN+U+rVV10 single point with band energies, 5 runs (8 atoms, 288 k-points, spin-polarised): from 18 s (bands at 94 k-points) to 25 s (bands at 320 k-points) on 16 vCPUs (AMD EPYC), summing to 1.8 min.", "BoltzTraP2, band interpolation and Boltzmann transport (8 atoms, 12 bands, 610 irreducible k-points): 11 s on 4 vCPUs (AMD EPYC).", "Together these used 29 vCPU-minutes."]}}